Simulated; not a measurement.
{"formula": "Ge2Sb2Te5", "space_group": "P-3m1", "property": "Seebeck coefficient against doping and temperature", "of": {"carriers": "electrons"}, "method": {"name": "Boltzmann equation at a constant relaxation time, on HSE06's bands with spin–orbit coupling, as our own script fitted them to its levels and r²SCAN's", "program": "The DFT code and BoltzTraP2 26.3.1", "known_error": "In our tests on five undoped semimetals at 300 K, it had the wrong sign in two, and missed the measured coefficients by 8 to 79 μV/K, while it gave another, Fe₂VAl, a false gap of about 1 eV. In our tests on 16 doped crystals with gaps under 1 eV in r²SCAN, it missed 66 measured coefficients by 20 μV/K in the median, and nine in ten by under 70."}, "notes": ["BoltzTraP2 interpolated the bands from 433 k-points that symmetry leaves distinct, and misses further points near the edges by about 4 meV.", "Each mass is that of one parabolic band with as many electrons and the same conductivity or Seebeck coefficient. Those are of the electrons alone, and count the undoped crystal's own among them.", "The values without an axis are for grains of all orientations side by side.", "While one sign of carrier conducts, the coefficient depends on how the relaxation time changes with energy, and not on its length. The second set of values has scattering in proportion to the density of states, which in doped crystals missed measurements by more, nearly always falling short, and sometimes had the wrong sign.", "The highest power factor is sought among the dopings of 10¹⁷ to 10²¹ per cm³ that give the coefficient the carriers' own sign, and leave the Fermi level within 0.5 eV of the gap.", "Doping only moves the Fermi level in the static crystal's bands, which is crude at 10²¹ per cm³. Phonon drag and polarons are left out, and whether the crystal can be so doped or so heated isn't calculated."], "caution": "Some of these results are doubtful; see the notes after them.", "values": {"net_doping_per_cm3": [1e+18, 1e+19, 1e+20, 1e+21], "seebeck_coefficient_microvolt_per_K": {"300 K": [27, -228, -155, -35], "600 K": [19, -11, -164, -69], "900 K": [-4, -13, -89, -96]}, "seebeck_coefficient_with_scattering_by_density_of_states_microvolt_per_K": {"300 K": [126, -36, -71, 14], "600 K": [80, 74, -25, -12], "900 K": [64, 62, 36, -26]}, "seebeck_coefficient_by_axis_microvolt_per_K": {"a": {"300 K": [26, -225, -151, -37], "600 K": [22, -9, -160, -70], "900 K": [-3, -11, -87, -96]}, "c": {"300 K": [39, -254, -184, -26], "600 K": [6, -28, -184, -60], "900 K": [-13, -23, -103, -95]}}, "conductivity_over_relaxation_time_1e18_per_ohm_m_s": {"300 K": [0.99, 1.5, 10, 58], "600 K": [6.0, 5.9, 9.5, 52], "900 K": [12, 12, 13, 46]}, "conductivity_over_relaxation_time_by_axis_1e18_per_ohm_m_s": {"a": {"300 K": [1.3, 2.0, 13, 72], "600 K": [7.8, 7.6, 12, 65], "900 K": [15, 15, 17, 58]}, "c": {"300 K": [0.36, 0.53, 4.2, 32], "600 K": [2.6, 2.5, 4.4, 27], "900 K": [5.5, 5.4, 6.1, 23]}}, "undoped_seebeck_coefficient_microvolt_per_K": {"300 K": 77, "600 K": 23, "900 K": -3}, "undoped_seebeck_coefficient_with_scattering_by_density_of_states_microvolt_per_K": {"300 K": 139, "600 K": 81, "900 K": 64}, "undoped_seebeck_coefficient_by_axis_microvolt_per_K": {"a": {"300 K": 75, "600 K": 25, "900 K": -2}, "c": {"300 K": 91, "600 K": 10, "900 K": -12}}, "undoped_conductivity_over_relaxation_time_1e18_per_ohm_m_s": {"300 K": 1.0, "600 K": 6.1, "900 K": 12}, "undoped_conductivity_over_relaxation_time_by_axis_1e18_per_ohm_m_s": {"a": {"300 K": 1.4, "600 K": 7.8, "900 K": 15}, "c": {"300 K": 0.38, "600 K": 2.6, "900 K": 5.5}}, "undoped_carriers_of_each_sign_per_cm3": {"300 K": 2.6e+18, "600 K": 2.6e+19, "900 K": 7.4e+19}, "fermi_level_above_the_conduction_band_bottom_eV": {"300 K": [-0.05, -0.02, 0.05, 0.22], "600 K": [-0.07, -0.06, 0.01, 0.2], "900 K": [-0.09, -0.08, -0.03, 0.18]}, "conductivity_mass_in_electron_masses": {"300 K": [0.22, 0.23, 0.28, 0.48], "600 K": [0.33, 0.33, 0.35, 0.54], "900 K": [0.43, 0.43, 0.45, 0.62]}, "seebeck_mass_in_electron_masses": {"300 K": [1.2, 1.2, 1.4, 1.2], "600 K": [1.3, 1.3, 1.3, 1.2], "900 K": [1.3, 1.3, 1.3, 1.2]}, "highest_power_factor_over_relaxation_time_1e10_W_per_m_K2_s": {"300 K": 25, "600 K": 40, "900 K": 48}, "doping_at_that_power_factor_per_cm3": {"300 K": 1e+20, "600 K": 3e+20, "900 K": 6e+20}, "seebeck_coefficient_at_that_power_factor_microvolt_per_K": {"300 K": -155, "600 K": -139, "900 K": -121}, "gap_of_these_bands_eV": 0.09}, "structure": {"cell": {"a": 4.212, "c": 17.708}, "sites": [["Ge", "2c", 0, 0, 0.3343], ["Sb", "2d", "1/3", "2/3", 0.1138], ["Te", "1a", 0, 0, 0], ["Te", "2d", "1/3", "2/3", 0.4136], ["Te", "2d", "1/3", "2/3", 0.7877]], "relaxed_in": "r²SCAN+rVV10", "starting_structure": "a calculated one from the Materials Project"}, "ground_state": {"method": "r²SCAN+rVV10", "program": "dft", "energy_above_hull_meV_per_atom": 29, "magnetic_order": "none"}, "notes_on_the_results": {"notes": ["The bands are r²SCAN's, corrected by a fit to HSE06's own levels at 46 k-points. Near the edges the fit misses a point that is left out of it by about 10 meV, on average.", "The bands have a gap of 0.09 eV, against a gap of 0.05 eV in r²SCAN with spin–orbit coupling. A narrow gap or an overlap can change much with the method, and these results with it. HSE06 was made self-consistent on a thin k-mesh, which can widen a narrow gap by about 0.05 eV.", "Within 0.3 eV of their bottom, the conduction bands have minima at a point near k = (0.08, 0, 0.38) (6 valleys), at L (3 valleys, 0.04 eV higher) and at a point near k = (0.05, 0.05, 0) (6 valleys, 0.04 eV higher). Here k is in the reciprocal axes of the conventional cell. Near the conduction band's bottom the fit misses one of HSE06's own levels by 46 meV, so a valley there may be only the fit's, and the electrons' masses and coefficients may be well off. Valleys with a barrier of under 15 meV between them count as one.", "If the real crystal has a gap, even HSE06 may leave it too narrow or closed, since the structure was relaxed without one, which can move the bonds that set it.", "The undoped crystal's own electrons and holes change the coefficient by 10 μV/K or more up to 10¹⁹ per cm³ at 300 K, up to 10²⁰ at 600 K and up to 10²⁰ at 900 K, and the second set's often at heavier doping and lower temperature too. Those values, of which some even have their sign reversed, hang on the gap, and on giving electrons and holes the same relaxation time.", "The undoped values hang on the gap, and the coefficient above all on the assumption that electrons and holes have the same relaxation time. At 900 K the two sets disagree even in its sign, so the bands alone don't settle it.", "The remaining notes are on the crystal's structure and ground state.", "Another structure of this formula, one from the Materials Project in space group P-3m1 too but with its atoms arranged differently, lies 5 meV per atom below the crystal.", "The ground state's bands, in r²SCAN+rVV10, touch or overlap only slightly, and that functional can close a real gap.", "Spin–orbit coupling takes the ground state's density of states at the Fermi level from 0.06 to 0.03 per eV per atom."]}, "run_times": {"this_property": ["r²SCAN single point, 2 runs (9 atoms): 2 s (36 k-points) and 12 s (441 k-points) on 4 vCPUs (AMD EPYC).", "r²SCAN single point with band energies, 2 runs (9 atoms, 225 k-points): 24 s (bands at 115 k-points) and 38 s (bands at 308 k-points) on 16 vCPUs.", "r²SCAN single point with band energies, 2 runs (9 atoms, 225 k-points): 27 s (bands at 23 k-points) and 36 s (bands at 52 k-points) on 4 vCPUs (AMD EPYC).", "r²SCAN+SOC single point with band energies, 9 runs (9 atoms, 225 k-points): from 25 s (bands at 4 k-points) to 4.0 min (bands at 91 k-points) on 16 vCPUs, summing to 15 min.", "Gaussian-process model of a hybrid's correction to the bands, 4 runs: 2 to 3 s each on 4 vCPUs (Intel Xeon), summing to 9 s.", "HSE06+SOC single point with band energies, 3 runs (9 atoms, 16 k-points, light settings): from 5.3 min to 14 min (both of those: bands at 12 k-points) on 16 vCPUs, summing to 29 min.", "BoltzTraP2, band interpolation and Boltzmann transport (9 atoms, 9 bands, 433 irreducible k-points): 13 s on 4 vCPUs (Intel Xeon).", "BoltzTraP2, band interpolation and search for valleys (9 atoms, 9 bands, 433 irreducible k-points): 10 s on 4 vCPUs (Intel Xeon).", "Together these used 12 vCPU-hours."]}}